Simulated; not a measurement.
{"formula": "Ag2CdP2S6", "space_group": "C2/c", "property": "Bader charges", "method": {"name": "r²SCAN+rVV10, with Bader's analysis of the density", "program": "our DFT code", "known_error": "In our tests on over 100 crystals, our DFT code's and VASP's mean charges of an element differed by 0.01 e in the median, and by about 0.3 e at most, in perchlorates, where our DFT code's match a calculation with all the electrons."}, "notes": ["A Bader charge is not an oxidation state: in a salt it's usually smaller, and in an alloy it also counts how the atoms share the space.", "Our own script averages the atoms' charges, and gives any maximum of the density on a bond between two like atoms of a non-metal or metalloid to those atoms.", "The remaining notes are on the crystal's structure and ground state.", "r²SCAN+rVV10 puts Cu's and Ag's filled d levels too high, so such a compound's gap is typically 0.6 to 1.1 eV too narrow, and can close."], "structure": {"cell": {"a": 6.409, "b": 11.092, "c": 13.393, "beta": 98.34}, "sites": [["Ag", "8f", 0.0422, 0.0831, 0.3644], ["Cd", "4e", 0, 0.4209, 0.25], ["P", "8f", 0.0309, 0.2492, 0.8357], ["S", "8f", 0.068, 0.4106, 0.6161], ["S", "8f", 0.1373, 0.1108, 0.6152], ["S", "8f", 0.1539, 0.2729, 0.122]], "relaxed_in": "r²SCAN+rVV10", "starting_structure": "a calculated one from the Materials Cloud three-dimensional crystals database, as copied in the data set Massive Atomic Diversity"}, "values": {"mean_charges_e": {"Ag": 0.42, "Cd": 1.02, "P": 1.26, "S": -0.73}, "mean_basin_volumes_Å3": {"Ag": 21.4, "Cd": 16.7, "P": 11.4, "S": 25.6}}, "ground_state": {"method": "r²SCAN+rVV10", "program": "our DFT code", "energy_above_hull_meV_per_atom": 0, "magnetic_order": "none"}, "run_times": {"this_property": ["Our DFT code, r²SCAN+rVV10 single point with Bader charges (22 atoms, 108 k-points): 21 s on 16 vCPUs (AMD EPYC)."]}}